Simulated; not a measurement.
{"step": "H2O2* → OOH* + H*", "face": "Cu(111)", "about": "Part of a network of reactions for the thermal atomic layer deposition of Cu on itself. The slab was cut from the crystal at rev-vdW-DF2's lattice (a = 3.608 Å), and is 6.2 Å thick, with its lowest 50% of atoms held. In rev-vdW-DF2's tests of this slab with Cl, CO and an adatom, a finer k-mesh than the energies' moved an energy of adsorption by up to 0.02 eV (1.4%), a wider cell (where the site was the same) by 0.03 eV (2.2%), and more held layers by 0.04 eV (3.0%), where the percentages are of those energies' mean size.", "method": "Plane-wave PAW DFT in our DFT code. rev-vdW-DF2 made the structures and vibrations, from starts that learned potentials proposed, and r²SCAN+rVV10, optB88-vdW and RPBE are single points on those structures. optB88-vdW is close kin to rev-vdW-DF2, so their agreement shows little, and RPBE has no dispersion, so it binds large fragments too weakly. A star marks what is adsorbed. Each fragment is alone in its cell on a clean face, where a film that grows is crowded and rough. Energies are electronic, with no zero-point energy unless they say so. The slab is Cu64, with its lowest 32 atoms held, in a cell of 0.90 nm² by 22.5 Å, with a dipole correction. Its k-mesh is 2×2 shifted for structures and 4×4 shifted for energies, which are extrapolated from a Gaussian smearing of 0.2 eV. Each energy had a search for lower electronic states. rev-vdW-DF2's also tested for a magnet, and the other methods have spin only where it found one. Wavenumbers are with the slab held still, so by the reduced mass the stretch of a bond to one of its atoms is too low, by up to about half where that atom is much the lighter. Reactants and products are each at their lowest found, and apart, from runs that aren't among those timed here. Free molecules and solids were relaxed in rev-vdW-DF2 too, in cells and meshes of their own, and each method has one cutoff for them and the slab. Atoms count as bonded within 1.22 times the sum of their covalent radii plus 0.1 Å, and hollows of different stacking aren't told apart.", "search": "The learned potential PET-MAD began 18 scans and 40 guesses with the bonds half made, and refined the lowest, which it also tried at 24 other places. Another learned potential climbed from 32 copies of the lowest tops. DFT tried 2 of the lowest paths, and a lower one may exist. Moves between sites and conformers are taken to be faster than the step. One calculator jumped between all these structures, which is the likely cause of any warning on its trajectory's energy.", "known_errors": ["Against 15 barriers of small molecules on Ru, Rh, Ir and NiAl, derived from measurements (three are those of functionals that match molecular beams, one of them RPBE), the mean absolute error was 0.41 eV (46% of the mean size) in rev-vdW-DF2, 0.50 (55%) in r²SCAN+rVV10, 0.35 (39%) in optB88-vdW and 0.16 (18%) in RPBE. On average rev-vdW-DF2 put the 7 from the gas 0.56 eV (77%) too low, the 5 splittings on the surface 0.29 eV (31%) too low and the 3 recombinations 0.28 eV (22%) too high. In rev-vdW-DF2, 29 differences between them of over 0.2 eV (0.87 on average) were 58% off, and 86% had the right sign. So rev-vdW-DF2 missed our pass mark (0.2 eV and 25%, with differences under 50% off and 85% right in sign). RPBE met it. Trends between faces are barely tested. No measured case had a halogen, a precursor or a large ligand, or was on Mo or a silicide.", "A random 162 steps were searched again on PET-MAD alone, about three times as hard and from another seed. In rev-vdW-DF2 its top was over 0.1 eV lower (about 14% of a typical barrier) in 24, and that much higher in 11. Only 10 of the lower ones were converged saddles that lead to the products, and those were at most 0.5 eV lower.", "As a test of the program alone, VASP made r²SCAN+rVV10 single points on the same structures for 1099 steps of smaller fragments without spin. Its barriers differed from our DFT code's by a mean 0.004 eV (0.6% of their mean size), and by at most 0.03."], "outcome": "The top is a saddle that was converged on DFT's forces, with a negative curvature along its mode. DFT relaxations from its two sides gave the structures before and after it. Those could stop at 0.05 eV/Å, so either may be a shelf and no true minimum.", "top_above_the_reactants_eV": {"rev-vdW-DF2": 0.85, "r²SCAN+rVV10": 0.79, "optB88-vdW": 0.88, "RPBE": 1.07, "range": "0.28 eV, 31% of their mean size (0.09 eV without RPBE)"}, "top_above_the_free_molecule_eV": {"rev-vdW-DF2": 0.46, "r²SCAN+rVV10": 0.25, "optB88-vdW": 0.46, "RPBE": 1.14, "range": "0.89 eV, 154% of their mean size (0.21 eV without RPBE)", "signs": "agree"}, "reaction_energy_eV": {"rev-vdW-DF2": -0.1, "r²SCAN+rVV10": -0.37, "optB88-vdW": -0.1, "RPBE": 0.23, "range": "0.60 eV, 300% of their mean size (0.27 eV without RPBE)", "signs": "differ, but only by RPBE's"}, "rates": {"about": "By transition-state theory, at kT/h over the highest in free energy of the top and the two sides, with no tunnelling, diffusion or count of equivalent paths. Where two fragments meet, a constant is per site, and is to be multiplied by both coverages. The adsorbate's atoms vibrate harmonically on a rigid slab, with imaginary modes and those under 50 cm⁻¹ raised to that, which understates the entropy of what is loosely bound.", "°C": [200, 300, 400], "forward": {"rev-vdW-DF2_zero_point_change_to_the_top_eV": -0.19, "rev-vdW-DF2_prefactor_over_the_top_at_300_°C_per_s": "3.6e+11", "log10_rate_constant_per_s": {"rev-vdW-DF2": [4.5, 5.8, 6.7], "r²SCAN+rVV10": [5.1, 6.3, 7.1], "optB88-vdW": [4.2, 5.5, 6.4], "RPBE": [2.1, 3.8, 5.0], "range": [3.0, 2.5, 2.1], "range_without_RPBE": [0.9, 0.8, 0.7]}}, "backward": {"rev-vdW-DF2_zero_point_change_to_the_top_eV": -0.06, "rev-vdW-DF2_prefactor_over_the_top_at_300_°C_per_s": "2.0e+13", "log10_rate_constant_per_s": {"rev-vdW-DF2": [3.8, 5.5, 6.7], "r²SCAN+rVV10": [1.5, 3.6, 5.1], "optB88-vdW": [3.5, 5.3, 6.5], "RPBE": [4.9, 6.4, 7.5], "range": [3.4, 2.8, 2.4], "range_without_RPBE": [2.3, 1.9, 1.6]}}, "from_the_gas": {"about": "Of an ideal gas that is trapped at every collision, and then either leaves or takes this step, on 15 sites a nm².", "collisions_per_site_and_s_at_10_Pa": [14000.0, 13000.0, 12000.0], "log10_chance_per_collision": {"rev-vdW-DF2": [-6.9, -6.2, -5.7], "r²SCAN+rVV10": [-4.6, -4.3, -4.1], "optB88-vdW": [-6.9, -6.2, -5.6], "RPBE": [-14.1, -12.2, -10.8], "range": [9.5, 7.9, 6.7], "range_without_RPBE": [2.3, 1.9, 1.6]}}}, "in_rev-vdW-DF2": {"apart": {"H2O2*": "O to 1 Cu", "H*": "H to 3 Cu", "OOH*": "O to 2 Cu; O to 1 Cu"}, "along_the_path": {"before": {"eV_against_the_top_on_the_structures_mesh": -0.83, "parting_O3–H4_Å": 0.99, "bonded": "no bond to the slab"}, "top": {"eV_against_the_top_on_the_structures_mesh": 0.0, "parting_O3–H4_Å": 1.53, "bonded": "O to 1 Cu (×2); H to 1 Cu"}, "after": {"eV_against_the_top_on_the_structures_mesh": -0.91, "parting_O3–H4_Å": 2.9, "bonded": "O to 1 Cu; O to 2 Cu; H to 3 Cu"}}, "at_the_top": {"bonds_to_the_slab_Å": {"O1–Cu(s)": [2.19], "O3–Cu(s)": [2.08], "H4–Cu(s)": [1.78]}, "own_bonds_Å": {"O1–H2": 0.98, "O1–O3": 1.48}, "bader_charge_e": -0.49, "bader_charges_e": {"O1": -0.61, "H2": 0.56, "O3": -0.44, "H4": 0.01}, "work_function_eV": {"clean": 5.02, "with_it": 4.93}, "d_band_centre_of_the_bonded_atoms_when_clean_eV": -2.44, "largest_move_of_a_slab_atom_Å": 0.09, "wavenumbers_cm-1": "820i 99 113 197 230 303 419 731 745 831 1230 3544", "structure_Å": "O1 0.00 0.00 2.14; H2 -0.30 0.77 2.67; O3 1.46 0.23 2.05; H4 1.71 1.40 1.08; Cu(s) -0.73 -0.10 0.07; Cu(s) 1.88 -0.16 0.05; Cu(s) 0.57 2.18 -0.04"}}, "notes": ["No barrier was sought between the gas and its adsorbed state."], "run_times": ["a search for a fragment's poses with the learned potential PET-MAD (68 atoms): 229 s on 16 vCPUs (AMD EPYC).", "a search for a step's saddles with the learned potential PET-MAD (68 atoms): 1,612 s on 16 vCPUs (Intel Xeon).", "rev-vdW-DF2 search for a saddle and its ends in our DFT code, with the learned potential PET-MAD choosing the steps (68 atoms): 705 s on 16 vCPUs (AMD EPYC).", "rev-vdW-DF2 relaxation of a slab in our DFT code (64 atoms): 33 s on 16 vCPUs (AMD EPYC).", "rev-vdW-DF2 single point on a slab in our DFT code, with a search for lower electronic states, 3 runs (64 to 68 atoms): 61 to 1,188 s each on 16 vCPUs (AMD EPYC, Intel Xeon).", "r²SCAN+rVV10 single point on a slab in our DFT code, with a search for lower electronic states, 2 runs (64 to 68 atoms): 156 to 326 s each on 16 vCPUs (AMD EPYC, Intel Xeon).", "optB88-vdW single point on a slab in our DFT code, with a search for lower electronic states, 2 runs (64 to 68 atoms): 51 to 83 s each on 16 vCPUs (AMD EPYC).", "RPBE single point on a slab in our DFT code, with a search for lower electronic states, 2 runs (64 to 68 atoms): 42 to 62 s each on 16 vCPUs (AMD EPYC, Intel Xeon).", "searches for saddles and their ends with a learned potential, and not DFT (68 atoms): 40 s on one shared H100.", "rev-vdW-DF2 force constants of an adsorbate by finite differences in our DFT code (68 atoms): 363 s on 16 vCPUs (Intel Xeon)."]}